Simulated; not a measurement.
{"material": "amorphous Ba₀.₇Si₀.₃O₀.₉₅N₀.₂₄ on GaN", "family": "amorphous insulators on GaN and silicon carbide", "design": {"channel": "GaN", "host": "Ba", "guest": "Si", "share": 0.3, "nitrogen": 0.2}, "what": "one periodic stack of amorphous Ba₀.₇Si₀.₃O₀.₉₅N₀.₂₄ and GaN(0001), with two interfaces", "formula": "Ba35Ga120H18N134O53Si15", "method": "Quenched from the melt with the learned potential PET-MAD, and partly relaxed in r²SCAN with the channel's inner planes held. The barriers use this stack's line-up, HSE06 edges for the channel, and dielectric-dependent PBE0 edges for the vibrating glass. The channel is two mirrored halves, whose backs are capped with hydrogen and face each other across a gap.", "check_against_measurements": {"summary": "Barriers for holes were compared with 18 photoemission values from three groups, mostly of simple oxides on GaN. A change of insulator within one group's values was 0.63 eV off, against 1.03 eV for predicting no change, but among the metal oxides alone it was hardly better than predicting no change. Barriers for electrons failed the same check (1.6 eV off, no better than no change), and oxynitrides, the interface's own dipole and the other properties are unchecked.", "properties": {"barrier for holes": {"bar": "missed, with an error in a change of 0.63 eV, where 0.5 was allowed and predicting no change gives 1.03", "least_change_taken_as_resolved": "0.65 eV"}}, "failed": {"barrier for electrons": "an error in a change of 1.63 eV, against a bar of 0.50 and 1.60 for predicting no change"}}, "known_limit": "Against 12 measured cases on GaN and SiC, ten of this method's conduction edges were within about 0.8 eV, as often high as low. MgO's was about 3 eV too low, and that of an oxide of Al and Ti 1.5 eV too high. So a change in the barrier for electrons between insulators was no better than predicting none.", "caveats": ["By our own rule, a cell is partly crystallised if its cations' strongest Bragg peak is over half a perfect crystal's. Glassy ones have 0.15 to 0.4 of it, and some lie between.", "The hybrid's gaps of these glasses can miss those of real films by about 2 eV either way. Silica's is 9.9 eV against a measured 8.9 (Afanas'ev and Stesmans, 2000), and MgO's barriers on GaN are 2.3 eV for holes and 0.1 for electrons, against a measured 1.2 and 2.8 (Supardan and colleagues, 2019)."], "quench_ps": 13.8, "partly_crystallised": false, "strongest_bragg_peak_of_the_cations": 0.211, "barriers_ev": {"electrons": 0.401, "holes": 0.356}, "r2scan_gap_at_one_k_point_ev": 1.338, "largest_force_left_ev_angstrom": 0.171, "structure_from_learned_potential": {"lattice_angstrom": [[9.567, 5.524, 0.0], [-9.567, 5.524, 0.0], [0.0, 0.0, 54.19]], "sites_fractional": [["Ga", 0.0031, 0.5034, 0.5182], ["Ga", 0.1604, 0.8334, 0.5191], ["Ga", 0.9703, 0.976, 0.516], ["Ga", 0.1568, 0.327, 0.5221], ["Ga", 0.3491, 0.6688, 0.5222], ["Ga", 0.3318, 0.1677, 0.5191], ["Ga", 0.5176, 0.4972, 0.5157], ["Ga", 0.6824, 0.8364, 0.5157], ["Ga", 0.5005, 0.0019, 0.5203], ["Ga", 0.6675, 0.3613, 0.5166], ["Ga", 0.814, 0.6692, 0.5179], ["Ga", 0.8318, 0.1774, 0.5181], ["N", 0.1771, 0.6696, 0.5087], ["N", 0.3319, 0.9988, 0.5075], ["N", 0.153, 0.1557, 0.5088], ["N", 0.3362, 0.4933, 0.5094], ["N", 0.5083, 0.8378, 0.5076], ["N", 0.4901, 0.3238, 0.503], ["N", 0.6592, 0.6682, 0.502], ["N", 0.8294, 0.0147, 0.5037], ["N", 0.6641, 0.1795, 0.5083], ["N", 0.8436, 0.5117, 0.5052], ["N", 0.9957, 0.8257, 0.5045], ["N", 0.0021, 0.3374, 0.5061], ["Ga", 0.1687, 0.6674, 0.4714], ["Ga", 0.3333, 0.0002, 0.471], ["Ga", 0.1651, 0.1658, 0.4714], ["Ga", 0.3333, 0.4988, 0.4716], ["Ga", 0.5006, 0.8336, 0.471], ["Ga", 0.4985, 0.3315, 0.4685], ["Ga", 0.6664, 0.6668, 0.4677], ["Ga", 0.833, 0.0023, 0.4687], ["Ga", 0.6658, 0.1681, 0.471], ["Ga", 0.8355, 0.502, 0.4698], ["Ga", 1.0, 0.8318, 0.4695], ["Ga", 0.0007, 0.3336, 0.4703], ["N", 0.0, 0.5, 0.458], ["N", 0.1667, 0.8333, 0.458], ["N", 0.0, 0.0, 0.458], ["N", 0.1667, 0.3333, 0.458], ["N", 0.3333, 0.6667, 0.458], ["N", 0.3333, 0.1667, 0.458], ["N", 0.5, 0.5, 0.458], ["N", 0.6667, 0.8333, 0.458], ["N", 0.5, 0.0, 0.458], ["N", 0.6667, 0.3333, 0.458], ["N", 0.8333, 0.6667, 0.458], ["N", 0.8333, 0.1667, 0.458], ["Ga", 0.0, 0.5, 0.4219], ["Ga", 0.1667, 0.8333, 0.4219], ["Ga", 0.0, 0.0, 0.4219], ["Ga", 0.1667, 0.3333, 0.4219], ["Ga", 0.3333, 0.6667, 0.4219], ["Ga", 0.3333, 0.1667, 0.4219], ["Ga", 0.5, 0.5, 0.4219], ["Ga", 0.6667, 0.8333, 0.4219], ["Ga", 0.5, 0.0, 0.4219], ["Ga", 0.6667, 0.3333, 0.4219], ["Ga", 0.8333, 0.6667, 0.4219], ["Ga", 0.8333, 0.1667, 0.4219], ["N", 0.1667, 0.6667, 0.4101], ["N", 0.3333, 1.0, 0.4101], ["N", 0.1667, 0.1667, 0.4101], ["N", 0.3333, 0.5, 0.4101], ["N", 0.5, 0.8333, 0.4101], ["N", 0.5, 0.3333, 0.4101], ["N", 0.6667, 0.6667, 0.4101], ["N", 0.8333, 1.0, 0.4101], ["N", 0.6667, 0.1667, 0.4101], ["N", 0.8333, 0.5, 0.4101], ["N", 0.0, 0.8333, 0.4101], ["N", 1.0, 0.3333, 0.4101], ["Ga", 0.1667, 0.6667, 0.374], ["Ga", 0.3333, 1.0, 0.374], ["Ga", 0.1667, 0.1667, 0.374], ["Ga", 0.3333, 0.5, 0.374], ["Ga", 0.5, 0.8333, 0.374], ["Ga", 0.5, 0.3333, 0.374], ["Ga", 0.6667, 0.6667, 0.374], ["Ga", 0.8333, 1.0, 0.374], ["Ga", 0.6667, 0.1667, 0.374], ["Ga", 0.8333, 0.5, 0.374], ["Ga", 0.0, 0.8333, 0.374], ["Ga", 1.0, 0.3333, 0.374], ["N", 0.0, 0.5, 0.3622], ["N", 0.1667, 0.8333, 0.3622], ["N", 0.0, 0.0, 0.3622], ["N", 0.1667, 0.3333, 0.3622], ["N", 0.3333, 0.6667, 0.3622], ["N", 0.3333, 0.1667, 0.3622], ["N", 0.5, 0.5, 0.3622], ["N", 0.6667, 0.8333, 0.3622], ["N", 0.5, 0.0, 0.3622], ["N", 0.6667, 0.3333, 0.3622], ["N", 0.8333, 0.6667, 0.3622], ["N", 0.8333, 0.1667, 0.3622], ["Ga", 0.0, 0.5, 0.3261], ["Ga", 0.1667, 0.8333, 0.3261], ["Ga", 0.0, 0.0, 0.3261], ["Ga", 0.1667, 0.3333, 0.3261], ["Ga", 0.3333, 0.6667, 0.3261], ["Ga", 0.3333, 0.1667, 0.3261], ["Ga", 0.5, 0.5, 0.3261], ["Ga", 0.6667, 0.8333, 0.3261], ["Ga", 0.5, 0.0, 0.3261], ["Ga", 0.6667, 0.3333, 0.3261], ["Ga", 0.8333, 0.6667, 0.3261], ["Ga", 0.8333, 0.1667, 0.3261], ["N", 0.1667, 0.6667, 0.3142], ["N", 0.3333, 1.0, 0.3142], ["N", 0.1667, 0.1667, 0.3142], ["N", 0.3333, 0.5, 0.3142], ["N", 0.5, 0.8333, 0.3142], ["N", 0.5, 0.3333, 0.3142], ["N", 0.6667, 0.6667, 0.3142], ["N", 0.8333, 1.0, 0.3142], ["N", 0.6667, 0.1667, 0.3142], ["N", 0.8333, 0.5, 0.3142], ["N", 0.0, 0.8333, 0.3142], ["N", 1.0, 0.3333, 0.3142], ["H", 0.3333, 1.0, 0.2954], ["H", 0.1667, 0.1667, 0.2954], ["H", 0.3333, 0.5, 0.2954], ["H", 0.5, 0.8333, 0.2954], ["H", 0.6667, 0.6667, 0.2954], ["H", 0.6667, 0.1667, 0.2954], ["H", 0.8333, 0.5, 0.2954], ["H", 0.0, 0.8333, 0.2954], ["H", 1.0, 0.3333, 0.2954], ["Ga", 0.991, 0.4862, 0.9974], ["Ga", 0.1897, 0.846, 0.9992], ["Ga", 0.0108, 0.0029, 0.9988], ["Ga", 0.1749, 0.3391, 0.9996], ["Ga", 0.3345, 0.6677, 0.9987], ["Ga", 0.3371, 0.1727, 0.0083], ["Ga", 0.5037, 0.5045, 0.9992], ["Ga", 0.6692, 0.834, 0.0069], ["Ga", 0.4778, 0.9961, 0.999], ["Ga", 0.6564, 0.3145, 0.9979], ["Ga", 0.844, 0.6647, 0.9982], ["Ga", 0.8241, 0.1515, 0.9988], ["N", 0.1633, 0.6608, 0.0101], ["N", 0.3333, 0.0087, 0.0165], ["N", 0.1693, 0.1724, 0.0126], ["N", 0.3384, 0.5041, 0.0122], ["N", 0.4999, 0.8339, 0.0113], ["N", 0.5046, 0.3408, 0.0121], ["N", 0.6732, 0.6668, 0.0112], ["N", 0.841, 0.9959, 0.0126], ["N", 0.6595, 0.1529, 0.0118], ["N", 0.826, 0.4884, 0.0105], ["N", 0.0116, 0.8349, 0.0105], ["N", 0.9977, 0.3228, 0.0103], ["Ga", 0.1652, 0.6651, 0.0467], ["Ga", 0.3332, 0.999, 0.0507], ["Ga", 0.1648, 0.1674, 0.0488], ["Ga", 0.3339, 0.5007, 0.0478], ["Ga", 0.4978, 0.8335, 0.0481], ["Ga", 0.5036, 0.3367, 0.0486], ["Ga", 0.668, 0.6647, 0.0482], ["Ga", 0.8363, 0.002, 0.0486], ["Ga", 0.6657, 0.165, 0.0474], ["Ga", 0.8327, 0.498, 0.0467], ["Ga", 0.0021, 0.8336, 0.0468], ["Ga", 0.9996, 0.3324, 0.0469], ["N", 0.0, 0.5, 0.0597], ["N", 0.1667, 0.8333, 0.0597], ["N", 0.0, 0.0, 0.0597], ["N", 0.1667, 0.3333, 0.0597], ["N", 0.3333, 0.6667, 0.0597], ["N", 0.3333, 0.1667, 0.0597], ["N", 0.5, 0.5, 0.0597], ["N", 0.6667, 0.8333, 0.0597], ["N", 0.5, 0.0, 0.0597], ["N", 0.6667, 0.3333, 0.0597], ["N", 0.8333, 0.6667, 0.0597], ["N", 0.8333, 0.1667, 0.0597], ["Ga", 0.0, 0.5, 0.0959], ["Ga", 0.1667, 0.8333, 0.0959], ["Ga", 0.0, 0.0, 0.0959], ["Ga", 0.1667, 0.3333, 0.0959], ["Ga", 0.3333, 0.6667, 0.0959], ["Ga", 0.3333, 0.1667, 0.0959], ["Ga", 0.5, 0.5, 0.0959], ["Ga", 0.6667, 0.8333, 0.0959], ["Ga", 0.5, 0.0, 0.0959], ["Ga", 0.6667, 0.3333, 0.0959], ["Ga", 0.8333, 0.6667, 0.0959], ["Ga", 0.8333, 0.1667, 0.0959], ["N", 0.1667, 0.6667, 0.1077], ["N", 0.3333, 1.0, 0.1077], ["N", 0.1667, 0.1667, 0.1077], ["N", 0.3333, 0.5, 0.1077], ["N", 0.5, 0.8333, 0.1077], ["N", 0.5, 0.3333, 0.1077], ["N", 0.6667, 0.6667, 0.1077], ["N", 0.8333, 1.0, 0.1077], ["N", 0.6667, 0.1667, 0.1077], ["N", 0.8333, 0.5, 0.1077], ["N", 0.0, 0.8333, 0.1077], ["N", 1.0, 0.3333, 0.1077], ["Ga", 0.1667, 0.6667, 0.1438], ["Ga", 0.3333, 1.0, 0.1438], ["Ga", 0.1667, 0.1667, 0.1438], ["Ga", 0.3333, 0.5, 0.1438], ["Ga", 0.5, 0.8333, 0.1438], ["Ga", 0.5, 0.3333, 0.1438], ["Ga", 0.6667, 0.6667, 0.1438], ["Ga", 0.8333, 1.0, 0.1438], ["Ga", 0.6667, 0.1667, 0.1438], ["Ga", 0.8333, 0.5, 0.1438], ["Ga", 0.0, 0.8333, 0.1438], ["Ga", 1.0, 0.3333, 0.1438], ["N", 0.0, 0.5, 0.1556], ["N", 0.1667, 0.8333, 0.1556], ["N", 0.0, 0.0, 0.1556], ["N", 0.1667, 0.3333, 0.1556], ["N", 0.3333, 0.6667, 0.1556], ["N", 0.3333, 0.1667, 0.1556], ["N", 0.5, 0.5, 0.1556], ["N", 0.6667, 0.8333, 0.1556], ["N", 0.5, 0.0, 0.1556], ["N", 0.6667, 0.3333, 0.1556], ["N", 0.8333, 0.6667, 0.1556], ["N", 0.8333, 0.1667, 0.1556], ["Ga", 0.0, 0.5, 0.1917], ["Ga", 0.1667, 0.8333, 0.1917], ["Ga", 0.0, 0.0, 0.1917], ["Ga", 0.1667, 0.3333, 0.1917], ["Ga", 0.3333, 0.6667, 0.1917], ["Ga", 0.3333, 0.1667, 0.1917], ["Ga", 0.5, 0.5, 0.1917], ["Ga", 0.6667, 0.8333, 0.1917], ["Ga", 0.5, 0.0, 0.1917], ["Ga", 0.6667, 0.3333, 0.1917], ["Ga", 0.8333, 0.6667, 0.1917], ["Ga", 0.8333, 0.1667, 0.1917], ["N", 0.1667, 0.6667, 0.2035], ["N", 0.3333, 1.0, 0.2035], ["N", 0.1667, 0.1667, 0.2035], ["N", 0.3333, 0.5, 0.2035], ["N", 0.5, 0.8333, 0.2035], ["N", 0.5, 0.3333, 0.2035], ["N", 0.6667, 0.6667, 0.2035], ["N", 0.8333, 1.0, 0.2035], ["N", 0.6667, 0.1667, 0.2035], ["N", 0.8333, 0.5, 0.2035], ["N", 0.0, 0.8333, 0.2035], ["N", 1.0, 0.3333, 0.2035], ["H", 0.3333, 1.0, 0.2223], ["H", 0.1667, 0.1667, 0.2223], ["H", 0.3333, 0.5, 0.2223], ["H", 0.5, 0.8333, 0.2223], ["H", 0.6667, 0.6667, 0.2223], ["H", 0.6667, 0.1667, 0.2223], ["H", 0.8333, 0.5, 0.2223], ["H", 0.0, 0.8333, 0.2223], ["H", 1.0, 0.3333, 0.2223], ["Si", 0.0076, 0.1685, 0.6857], ["O", 0.867, 0.9793, 0.6089], ["N", 0.6226, 0.1454, 0.7715], ["Ba", 0.5743, 0.8982, 0.6897], ["N", 0.5513, 0.2384, 0.8168], ["Ba", 0.506, 0.4746, 0.8101], ["Si", 0.8646, 0.783, 0.7733], ["O", 0.8824, 0.0603, 0.8583], ["Ba", 0.6871, 0.4437, 0.9375], ["O", 0.0106, 0.169, 0.6554], ["Si", 0.3585, 0.5106, 0.953], ["O", 0.8867, 0.3944, 0.7371], ["Ba", 0.8677, 0.86, 0.9407], ["O", 0.0479, 0.0397, 0.9662], ["Ba", 0.69, 0.9235, 0.5713], ["O", 0.0183, 0.7507, 0.866], ["Ba", 0.3561, 0.7831, 0.8175], ["O", 0.6125, 0.0218, 0.8165], ["Ba", 0.6606, 0.0864, 0.8649], ["Si", 0.4851, 0.0237, 0.7531], ["Ba", 0.8889, 0.6497, 0.5713], ["N", 0.3068, 0.0627, 0.6524], ["O", 0.7642, 0.9973, 0.9039], ["O", 0.1276, 0.8358, 0.5526], ["O", 0.3024, 0.23, 0.8286], ["N", 0.3316, 0.9048, 0.9723], ["O", 0.8478, 0.116, 0.6953], ["Ba", 0.1098, 0.6328, 0.735], ["O", 0.48, 0.6813, 0.7975], ["O", 0.855, 0.6699, 0.9651], ["O", 0.6252, 0.6089, 0.8479], ["Si", 0.5514, 0.5252, 0.6976], ["O", 0.0121, 0.6682, 0.6958], ["Ba", 0.5371, 0.7317, 0.7532], ["Ba", 0.6875, 0.3998, 0.7525], ["Ba", 0.0611, 0.9785, 0.8408], ["O", 0.4315, 0.8895, 0.6529], ["O", 0.051, 0.6223, 0.6115], ["O", 0.2257, 0.3654, 0.9656], ["Ba", 0.1373, 0.6871, 0.9455], ["O", 0.8951, 0.4092, 0.6424], ["Ba", 0.2929, 0.8152, 0.5798], ["O", 0.5838, 0.1511, 0.6677], ["O", 0.732, 0.6226, 0.7794], ["O", 0.395, 0.6773, 0.5556], ["Ba", 0.8482, 0.3781, 0.6903], ["Ba", 0.7854, 0.1322, 0.629], ["N", 0.8273, 0.8475, 0.5421], ["Ba", 0.8372, 0.1329, 0.7455], ["Si", 0.3983, 0.1574, 0.8348], ["Ba", 0.2037, 0.9921, 0.7777], ["Si", 0.9739, 0.7808, 0.8936], ["N", 0.9543, 0.3407, 0.5972], ["Ba", 0.1601, 0.7002, 0.6573], ["Ba", 0.9918, 0.255, 0.9415], ["O", 0.9074, 0.887, 0.8861], ["N", 0.4917, 0.1127, 0.6185], ["Ba", 0.5868, 0.7113, 0.8862], ["Si", 0.2609, 0.4791, 0.6895], ["O", 0.0455, 0.1557, 0.8999], ["Ba", 0.2812, 0.097, 0.9418], ["Ba", 0.0984, 0.0603, 0.5686], ["O", 0.9472, 0.8575, 0.8001], ["Ba", 0.7105, 0.844, 0.8185], ["Si", 0.9034, 0.0352, 0.8873], ["Ba", 0.5886, 0.2374, 0.5715], ["N", 0.4473, 0.2992, 0.9113], ["O", 0.8392, 0.1908, 0.5537], ["Si", 0.3323, 0.1143, 0.6211], ["O", 0.5586, 0.9688, 0.7331], ["O", 0.5813, 0.2356, 0.9679], ["O", 0.2922, 0.6032, 0.7089], ["N", 0.6535, 0.4945, 0.542], ["Si", 0.9238, 0.459, 0.6128], ["O", 0.7746, 0.4493, 0.6041], ["Ba", 0.0037, 0.9402, 0.6388], ["O", 0.368, 0.8891, 0.7695], ["O", 0.6301, 0.6876, 0.7034], ["Si", 0.5053, 0.2136, 0.8937], ["O", 0.5089, 0.9985, 0.5544], ["O", 0.3601, 0.2742, 0.6156], ["O", 0.3508, 0.6452, 0.9649], ["O", 0.3468, 0.5163, 0.9235], ["O", 0.9751, 0.4713, 0.5528], ["O", 0.9772, 0.4561, 0.9642], ["O", 0.8268, 0.6419, 0.9022], ["O", 0.0634, 0.0664, 0.6959], ["Si", 0.5925, 0.135, 0.8014], ["Si", 0.4551, 0.0457, 0.6487], ["Ba", 0.2907, 0.8832, 0.8776], ["Ba", 0.2948, 0.333, 0.884], ["N", 0.1021, 0.8542, 0.9144], ["O", 0.1956, 0.9984, 0.606], ["O", 0.5008, 0.5162, 0.9645], ["O", 0.4061, 0.1022, 0.7412], ["N", 0.8078, 0.8822, 0.7589], ["Ba", 0.614, 0.3759, 0.6404], ["Ba", 0.3956, 0.4523, 0.5683], ["Ba", 0.567, 0.0016, 0.9437], ["O", 0.2426, 0.5214, 0.6617], ["O", 0.988, 0.7721, 0.7566], ["O", 0.2986, 0.9902, 0.8257], ["O", 0.3532, 0.2095, 0.5525], ["N", 0.4227, 0.1584, 0.8655], ["N", 0.387, 0.4296, 0.6908], ["Ba", 0.9052, 0.813, 0.7134], ["O", 0.7894, 0.0887, 0.967], ["N", 0.1276, 0.3254, 0.5578], ["Si", 0.9815, 0.3353, 0.5655], ["O", 0.6366, 0.4453, 0.7012], ["Ba", 0.7748, 0.5092, 0.8601], ["Ba", 0.3388, 0.162, 0.6973], ["Ba", 0.1744, 0.3611, 0.6254], ["O", 0.1069, 0.3322, 0.6964], ["O", 0.6783, 0.3017, 0.8903], ["O", 0.4719, 0.0623, 0.9072], ["O", 0.4768, 0.8181, 0.8611]]}, "structure_after_r2scan": {"lattice_angstrom": [[9.567, 5.524, 0.0], [-9.567, 5.524, 0.0], [0.0, 0.0, 54.19]], "sites_fractional": [["Ga", 0.0036, 0.503, 0.518], ["Ga", 0.1615, 0.8336, 0.5187], ["Ga", 0.971, 0.9765, 0.516], ["Ga", 0.1577, 0.3276, 0.5217], ["Ga", 0.3491, 0.6684, 0.522], ["Ga", 0.3331, 0.1682, 0.5188], ["Ga", 0.5183, 0.4975, 0.5159], ["Ga", 0.6828, 0.8363, 0.5157], ["Ga", 0.5014, 0.0021, 0.52], ["Ga", 0.6686, 0.3615, 0.5165], ["Ga", 0.8145, 0.6695, 0.5181], ["Ga", 0.8332, 0.1779, 0.518], ["N", 0.1774, 0.6694, 0.5087], ["N", 0.3329, 0.9994, 0.5074], ["N", 0.1541, 0.1558, 0.5088], ["N", 0.3372, 0.4935, 0.5094], ["N", 0.5086, 0.8375, 0.5077], ["N", 0.4915, 0.3247, 0.503], ["N", 0.6602, 0.668, 0.502], ["N", 0.8297, 0.0148, 0.5038], ["N", 0.6654, 0.1799, 0.5083], ["N", 0.8444, 0.5124, 0.5053], ["N", 0.9962, 0.8259, 0.5045], ["N", 0.0025, 0.3375, 0.506], ["Ga", 0.1688, 0.6674, 0.4713], ["Ga", 0.3335, 0.0003, 0.4709], ["Ga", 0.165, 0.1656, 0.4714], ["Ga", 0.3337, 0.499, 0.4716], ["Ga", 0.5008, 0.8336, 0.4709], ["Ga", 0.4986, 0.3317, 0.4684], ["Ga", 0.6665, 0.6667, 0.4677], ["Ga", 0.833, 0.0024, 0.4687], ["Ga", 0.666, 0.1684, 0.471], ["Ga", 0.8357, 0.5023, 0.4697], ["Ga", 0.9998, 0.8317, 0.4694], ["Ga", 0.0006, 0.3336, 0.4702], ["N", 0.0, 0.5, 0.458], ["N", 0.1667, 0.8333, 0.458], ["N", 0.0, 0.0, 0.458], ["N", 0.1667, 0.3333, 0.458], ["N", 0.3333, 0.6667, 0.458], ["N", 0.3333, 0.1667, 0.458], ["N", 0.5, 0.5, 0.458], ["N", 0.6667, 0.8333, 0.458], ["N", 0.5, 0.0, 0.458], ["N", 0.6667, 0.3333, 0.458], ["N", 0.8333, 0.6667, 0.458], ["N", 0.8333, 0.1667, 0.458], ["Ga", 0.0, 0.5, 0.4219], ["Ga", 0.1667, 0.8333, 0.4219], ["Ga", 0.0, 0.0, 0.4219], ["Ga", 0.1667, 0.3333, 0.4219], ["Ga", 0.3333, 0.6667, 0.4219], ["Ga", 0.3333, 0.1667, 0.4219], ["Ga", 0.5, 0.5, 0.4219], ["Ga", 0.6667, 0.8333, 0.4219], ["Ga", 0.5, 0.0, 0.4219], ["Ga", 0.6667, 0.3333, 0.4219], ["Ga", 0.8333, 0.6667, 0.4219], ["Ga", 0.8333, 0.1667, 0.4219], ["N", 0.1667, 0.6667, 0.4101], ["N", 0.3333, 1.0, 0.4101], ["N", 0.1667, 0.1667, 0.4101], ["N", 0.3333, 0.5, 0.4101], ["N", 0.5, 0.8333, 0.4101], ["N", 0.5, 0.3333, 0.4101], ["N", 0.6667, 0.6667, 0.4101], ["N", 0.8333, 1.0, 0.4101], ["N", 0.6667, 0.1667, 0.4101], ["N", 0.8333, 0.5, 0.4101], ["N", 0.0, 0.8333, 0.4101], ["N", 1.0, 0.3333, 0.4101], ["Ga", 0.1667, 0.6667, 0.374], ["Ga", 0.3333, 1.0, 0.374], ["Ga", 0.1667, 0.1667, 0.374], ["Ga", 0.3333, 0.5, 0.374], ["Ga", 0.5, 0.8333, 0.374], ["Ga", 0.5, 0.3333, 0.374], ["Ga", 0.6667, 0.6667, 0.374], ["Ga", 0.8333, 1.0, 0.374], ["Ga", 0.6667, 0.1667, 0.374], ["Ga", 0.8333, 0.5, 0.374], ["Ga", 0.0, 0.8333, 0.374], ["Ga", 1.0, 0.3333, 0.374], ["N", 0.0, 0.5, 0.3622], ["N", 0.1667, 0.8333, 0.3622], ["N", 0.0, 0.0, 0.3622], ["N", 0.1667, 0.3333, 0.3622], ["N", 0.3333, 0.6667, 0.3622], ["N", 0.3333, 0.1667, 0.3622], ["N", 0.5, 0.5, 0.3622], ["N", 0.6667, 0.8333, 0.3622], ["N", 0.5, 0.0, 0.3622], ["N", 0.6667, 0.3333, 0.3622], ["N", 0.8333, 0.6667, 0.3622], ["N", 0.8333, 0.1667, 0.3622], ["Ga", 0.0, 0.5, 0.3261], ["Ga", 0.1667, 0.8333, 0.3261], ["Ga", 0.0, 0.0, 0.3261], ["Ga", 0.1667, 0.3333, 0.3261], ["Ga", 0.3333, 0.6667, 0.3261], ["Ga", 0.3333, 0.1667, 0.3261], ["Ga", 0.5, 0.5, 0.3261], ["Ga", 0.6667, 0.8333, 0.3261], ["Ga", 0.5, 0.0, 0.3261], ["Ga", 0.6667, 0.3333, 0.3261], ["Ga", 0.8333, 0.6667, 0.3261], ["Ga", 0.8333, 0.1667, 0.3261], ["N", 0.1667, 0.6667, 0.3142], ["N", 0.3333, 1.0, 0.3142], ["N", 0.1667, 0.1667, 0.3142], ["N", 0.3333, 0.5, 0.3142], ["N", 0.5, 0.8333, 0.3142], ["N", 0.5, 0.3333, 0.3142], ["N", 0.6667, 0.6667, 0.3142], ["N", 0.8333, 1.0, 0.3142], ["N", 0.6667, 0.1667, 0.3142], ["N", 0.8333, 0.5, 0.3142], ["N", 0.0, 0.8333, 0.3142], ["N", 1.0, 0.3333, 0.3142], ["H", 0.3333, 1.0, 0.2954], ["H", 0.1667, 0.1667, 0.2954], ["H", 0.3333, 0.5, 0.2954], ["H", 0.5, 0.8333, 0.2954], ["H", 0.6667, 0.6667, 0.2954], ["H", 0.6667, 0.1667, 0.2954], ["H", 0.8333, 0.5, 0.2954], ["H", 0.0, 0.8333, 0.2954], ["H", 1.0, 0.3333, 0.2954], ["Ga", 0.9917, 0.4865, 0.9975], ["Ga", 0.1896, 0.8493, 0.9993], ["Ga", 0.0063, 0.0023, 0.9985], ["Ga", 0.1733, 0.3374, 0.9992], ["Ga", 0.3304, 0.665, 0.999], ["Ga", 0.3372, 0.1698, 0.0069], ["Ga", 0.5015, 0.5052, 0.9992], ["Ga", 0.6666, 0.835, 0.0062], ["Ga", 0.4755, 0.9929, 0.9986], ["Ga", 0.6618, 0.3213, 0.9972], ["Ga", 0.8427, 0.6651, 0.9977], ["Ga", 0.8183, 0.1479, 0.9987], ["N", 0.1625, 0.663, 0.0102], ["N", 0.3341, 0.008, 0.0169], ["N", 0.1693, 0.1708, 0.0119], ["N", 0.3357, 0.5025, 0.0122], ["N", 0.4965, 0.8325, 0.0112], ["N", 0.504, 0.3402, 0.0112], ["N", 0.6716, 0.6676, 0.0109], ["N", 0.8382, 0.9957, 0.0129], ["N", 0.6565, 0.1548, 0.0112], ["N", 0.8283, 0.4914, 0.0105], ["N", 0.0096, 0.8357, 0.0103], ["N", 0.9958, 0.3208, 0.01], ["Ga", 0.1649, 0.6655, 0.0468], ["Ga", 0.3332, 0.9993, 0.0509], ["Ga", 0.1653, 0.1672, 0.0483], ["Ga", 0.3334, 0.5004, 0.0478], ["Ga", 0.4975, 0.8335, 0.0481], ["Ga", 0.5031, 0.3361, 0.048], ["Ga", 0.668, 0.6653, 0.0479], ["Ga", 0.8359, 0.0017, 0.0486], ["Ga", 0.6649, 0.1651, 0.047], ["Ga", 0.8329, 0.4984, 0.0467], ["Ga", 0.0019, 0.8338, 0.0467], ["Ga", 0.9991, 0.3318, 0.0467], ["N", 0.0, 0.5, 0.0597], ["N", 0.1667, 0.8333, 0.0597], ["N", 0.0, 0.0, 0.0597], ["N", 0.1667, 0.3333, 0.0597], ["N", 0.3333, 0.6667, 0.0597], ["N", 0.3333, 0.1667, 0.0597], ["N", 0.5, 0.5, 0.0597], ["N", 0.6667, 0.8333, 0.0597], ["N", 0.5, 0.0, 0.0597], ["N", 0.6667, 0.3333, 0.0597], ["N", 0.8333, 0.6667, 0.0597], ["N", 0.8333, 0.1667, 0.0597], ["Ga", 0.0, 0.5, 0.0959], ["Ga", 0.1667, 0.8333, 0.0959], ["Ga", 0.0, 0.0, 0.0959], ["Ga", 0.1667, 0.3333, 0.0959], ["Ga", 0.3333, 0.6667, 0.0959], ["Ga", 0.3333, 0.1667, 0.0959], ["Ga", 0.5, 0.5, 0.0959], ["Ga", 0.6667, 0.8333, 0.0959], ["Ga", 0.5, 0.0, 0.0959], ["Ga", 0.6667, 0.3333, 0.0959], ["Ga", 0.8333, 0.6667, 0.0959], ["Ga", 0.8333, 0.1667, 0.0959], ["N", 0.1667, 0.6667, 0.1077], ["N", 0.3333, 1.0, 0.1077], ["N", 0.1667, 0.1667, 0.1077], ["N", 0.3333, 0.5, 0.1077], ["N", 0.5, 0.8333, 0.1077], ["N", 0.5, 0.3333, 0.1077], ["N", 0.6667, 0.6667, 0.1077], ["N", 0.8333, 1.0, 0.1077], ["N", 0.6667, 0.1667, 0.1077], ["N", 0.8333, 0.5, 0.1077], ["N", 0.0, 0.8333, 0.1077], ["N", 1.0, 0.3333, 0.1077], ["Ga", 0.1667, 0.6667, 0.1438], ["Ga", 0.3333, 1.0, 0.1438], ["Ga", 0.1667, 0.1667, 0.1438], ["Ga", 0.3333, 0.5, 0.1438], ["Ga", 0.5, 0.8333, 0.1438], ["Ga", 0.5, 0.3333, 0.1438], ["Ga", 0.6667, 0.6667, 0.1438], ["Ga", 0.8333, 1.0, 0.1438], ["Ga", 0.6667, 0.1667, 0.1438], ["Ga", 0.8333, 0.5, 0.1438], ["Ga", 0.0, 0.8333, 0.1438], ["Ga", 1.0, 0.3333, 0.1438], ["N", 0.0, 0.5, 0.1556], ["N", 0.1667, 0.8333, 0.1556], ["N", 0.0, 0.0, 0.1556], ["N", 0.1667, 0.3333, 0.1556], ["N", 0.3333, 0.6667, 0.1556], ["N", 0.3333, 0.1667, 0.1556], ["N", 0.5, 0.5, 0.1556], ["N", 0.6667, 0.8333, 0.1556], ["N", 0.5, 0.0, 0.1556], ["N", 0.6667, 0.3333, 0.1556], ["N", 0.8333, 0.6667, 0.1556], ["N", 0.8333, 0.1667, 0.1556], ["Ga", 0.0, 0.5, 0.1917], ["Ga", 0.1667, 0.8333, 0.1917], ["Ga", 0.0, 0.0, 0.1917], ["Ga", 0.1667, 0.3333, 0.1917], ["Ga", 0.3333, 0.6667, 0.1917], ["Ga", 0.3333, 0.1667, 0.1917], ["Ga", 0.5, 0.5, 0.1917], ["Ga", 0.6667, 0.8333, 0.1917], ["Ga", 0.5, 0.0, 0.1917], ["Ga", 0.6667, 0.3333, 0.1917], ["Ga", 0.8333, 0.6667, 0.1917], ["Ga", 0.8333, 0.1667, 0.1917], ["N", 0.1667, 0.6667, 0.2035], ["N", 0.3333, 1.0, 0.2035], ["N", 0.1667, 0.1667, 0.2035], ["N", 0.3333, 0.5, 0.2035], ["N", 0.5, 0.8333, 0.2035], ["N", 0.5, 0.3333, 0.2035], ["N", 0.6667, 0.6667, 0.2035], ["N", 0.8333, 1.0, 0.2035], ["N", 0.6667, 0.1667, 0.2035], ["N", 0.8333, 0.5, 0.2035], ["N", 0.0, 0.8333, 0.2035], ["N", 1.0, 0.3333, 0.2035], ["H", 0.3333, 1.0, 0.2223], ["H", 0.1667, 0.1667, 0.2223], ["H", 0.3333, 0.5, 0.2223], ["H", 0.5, 0.8333, 0.2223], ["H", 0.6667, 0.6667, 0.2223], ["H", 0.6667, 0.1667, 0.2223], ["H", 0.8333, 0.5, 0.2223], ["H", 0.0, 0.8333, 0.2223], ["H", 1.0, 0.3333, 0.2223], ["Si", 0.0033, 0.1582, 0.6865], ["O", 0.8462, 0.9607, 0.6113], ["N", 0.5911, 0.1378, 0.7699], ["Ba", 0.5815, 0.9024, 0.6888], ["N", 0.5276, 0.2089, 0.8183], ["Ba", 0.4663, 0.4438, 0.8093], ["Si", 0.8392, 0.7694, 0.7736], ["O", 0.8583, 0.0689, 0.8582], ["Ba", 0.6485, 0.4503, 0.9353], ["O", 0.0045, 0.1699, 0.6563], ["Si", 0.3502, 0.5154, 0.9533], ["O", 0.8873, 0.3869, 0.7387], ["Ba", 0.8317, 0.8534, 0.942], ["O", 0.026, 0.0356, 0.9655], ["Ba", 0.6921, 0.9241, 0.5714], ["O", 0.973, 0.7419, 0.8644], ["Ba", 0.3255, 0.7567, 0.8163], ["O", 0.5897, 0.9955, 0.8126], ["Ba", 0.623, 0.0712, 0.862], ["Si", 0.4575, 0.006, 0.7522], ["Ba", 0.8929, 0.6511, 0.5712], ["N", 0.3087, 0.0587, 0.6529], ["O", 0.735, 0.0007, 0.9034], ["O", 0.131, 0.8376, 0.5524], ["O", 0.2652, 0.1837, 0.8178], ["N", 0.3286, 0.9219, 0.9715], ["O", 0.8468, 0.11, 0.6971], ["Ba", 0.1098, 0.6285, 0.7367], ["O", 0.4418, 0.6467, 0.7957], ["O", 0.8522, 0.6707, 0.9644], ["O", 0.5736, 0.5843, 0.8479], ["Si", 0.5545, 0.5225, 0.6974], ["O", 0.0155, 0.6568, 0.6966], ["Ba", 0.5097, 0.7144, 0.752], ["Ba", 0.6993, 0.413, 0.7542], ["Ba", 0.0313, 0.979, 0.8409], ["O", 0.4353, 0.8882, 0.6518], ["O", 0.0581, 0.6239, 0.6115], ["O", 0.2224, 0.365, 0.965], ["Ba", 0.1119, 0.6924, 0.9464], ["O", 0.9058, 0.412, 0.6427], ["Ba", 0.2958, 0.8173, 0.5796], ["O", 0.5911, 0.1494, 0.6667], ["O", 0.7029, 0.6157, 0.7822], ["O", 0.3952, 0.677, 0.5557], ["Ba", 0.8567, 0.3751, 0.691], ["Ba", 0.7825, 0.1319, 0.6289], ["N", 0.8276, 0.847, 0.5419], ["Ba", 0.8126, 0.1158, 0.7467], ["Si", 0.3632, 0.1303, 0.8325], ["Ba", 0.1809, 0.9766, 0.7794], ["Si", 0.9306, 0.7731, 0.8921], ["N", 0.9609, 0.3423, 0.5974], ["Ba", 0.1615, 0.7028, 0.6571], ["Ba", 0.9805, 0.2499, 0.9432], ["O", 0.8749, 0.8885, 0.8852], ["N", 0.491, 0.1153, 0.6184], ["Ba", 0.5585, 0.7078, 0.8873], ["Si", 0.2612, 0.4671, 0.693], ["O", 0.0188, 0.1563, 0.8999], ["Ba", 0.2394, 0.0746, 0.9388], ["Ba", 0.1033, 0.0637, 0.5682], ["O", 0.9195, 0.8567, 0.7996], ["Ba", 0.6712, 0.8077, 0.8189], ["Si", 0.8746, 0.0387, 0.8871], ["Ba", 0.5905, 0.2379, 0.5713], ["N", 0.4106, 0.2811, 0.9108], ["O", 0.8415, 0.192, 0.5538], ["Si", 0.3333, 0.1186, 0.6222], ["O", 0.5363, 0.9572, 0.732], ["O", 0.61, 0.2642, 0.9656], ["O", 0.2936, 0.5753, 0.7156], ["N", 0.6542, 0.4942, 0.5421], ["Si", 0.9308, 0.4605, 0.6131], ["O", 0.7813, 0.4521, 0.6049], ["Ba", 0.0024, 0.9408, 0.6401], ["O", 0.3506, 0.8703, 0.7695], ["O", 0.6341, 0.6881, 0.6976], ["Si", 0.4609, 0.1975, 0.8909], ["O", 0.5103, 0.9993, 0.5542], ["O", 0.3638, 0.281, 0.6179], ["O", 0.3349, 0.6442, 0.9651], ["O", 0.3479, 0.5254, 0.9235], ["O", 0.9772, 0.4715, 0.5527], ["O", 0.9818, 0.4577, 0.9643], ["O", 0.777, 0.6391, 0.8997], ["O", 0.054, 0.047, 0.6935], ["Si", 0.565, 0.1124, 0.8], ["Si", 0.4575, 0.0449, 0.6484], ["Ba", 0.2463, 0.8589, 0.876], ["Ba", 0.2707, 0.3382, 0.8851], ["N", 0.0593, 0.8377, 0.9129], ["O", 0.1942, 0.0087, 0.6069], ["O", 0.4963, 0.5282, 0.9646], ["O", 0.3618, 0.0659, 0.7401], ["N", 0.7894, 0.8628, 0.7553], ["Ba", 0.6177, 0.3751, 0.6407], ["Ba", 0.3947, 0.4523, 0.569], ["Ba", 0.5653, 0.0443, 0.9414], ["O", 0.2374, 0.5232, 0.6666], ["O", 0.956, 0.738, 0.7591], ["O", 0.2735, 0.959, 0.8264], ["O", 0.3551, 0.2091, 0.5524], ["N", 0.3656, 0.1571, 0.8633], ["N", 0.3901, 0.4211, 0.6907], ["Ba", 0.8984, 0.8009, 0.7141], ["O", 0.7723, 0.0745, 0.9673], ["N", 0.1292, 0.325, 0.5573], ["Si", 0.985, 0.3363, 0.5656], ["O", 0.6447, 0.4507, 0.7043], ["Ba", 0.7353, 0.4972, 0.8588], ["Ba", 0.3281, 0.1529, 0.6976], ["Ba", 0.1755, 0.3683, 0.6286], ["O", 0.1104, 0.3156, 0.6986], ["O", 0.633, 0.284, 0.886], ["O", 0.4309, 0.0436, 0.9023], ["O", 0.4435, 0.8022, 0.8593]]}, "definitions": "The barrier for holes is the channel's valence edge less the insulator's, and that for electrons is the insulator's conduction edge less the channel's. By our own rule, the glass's valence edge passes over one filled level for every 20 anions, which in oxides usually puts it 0.2 to 0.7 eV under the highest, and with nitrogen can put it further. Its conduction edge passes over up to as many empty levels that are spread over fewer than ten atoms.", "run_times": ["r²SCAN and HSE06 on the channel's crystal (4 atoms): 11 s on 16 vCPUs (Intel Xeon).", "melt, quench and vibrations of the glass with PET-MAD, 6 runs (94 atoms): 1,918 to 2,191 s each on 4 vCPUs (AMD EPYC).", "r²SCAN relaxation of the glass in the DFT code, 6 runs (94 atoms): 501 to 1,686 s each on 16 vCPUs (AMD EPYC, Intel Xeon).", "levels of the glass in the DFT code, once with HSE06 and twice with dielectric-dependent PBE0, 6 runs (94 atoms): 224 to 385 s each on 16 vCPUs (AMD EPYC, Intel Xeon).", "melt and quench of the insulator on the channel with PET-MAD, 10 runs (285 atoms): 849 to 1,461 s each on 16 vCPUs (AMD EPYC, Intel Xeon).", "r²SCAN relaxation of the stack in the DFT code, 10 runs (375 atoms): 665 to 3,105 s each on 16 vCPUs (AMD EPYC, Intel Xeon)."]}